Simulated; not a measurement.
{"formula": "La2AuAs2O", "space_group": "C2/m", "property": "spin–orbit splittings at the band edges", "method": {"name": "r²SCAN with spin–orbit coupling", "program": "dft", "known_error": "In our tests on 11 semiconductors with no atom heavier than tellurium, r²SCAN's split-off energies were typically 5% under the measured ones (in Carrier and Wei, arXiv:cond-mat/0403409), while its gaps are usually too narrow, and its spin splittings have had only one test against measurement (Sakano et al., arXiv:1205.3005)."}, "notes": ["The bands, and so the gap, were made self-consistent with spin–orbit coupling, with no atom moved.", "The crystal has an inversion, which with time reversal keeps every level twofold, so no band's spins are split.", "Coordinates of k are in the reciprocal axes of the conventional cell."], "caution": "The crystal's structure or ground state is in some doubt; see the notes after the results.", "structure": {"cell": {"a": 15.634, "b": 4.393, "c": 10.361, "beta": 130.79}, "sites": [["La", "4i", 0.1356, 0, 0.318], ["La", "4i", 0.1772, 0, 0.7362], ["Au", "4i", 0.4135, 0, 0.1278], ["As", "4i", 0.1463, 0, 0.0279], ["As", "4i", 0.4456, 0, 0.5459], ["O", "4i", 0.2769, 0, 0.628]], "relaxed_in": "r²SCAN", "starting_structure": "a calculated one, made by putting other elements into a structure from the Materials Project or the Crystallography Open Database and relaxing it with the learned potential PET-OMat"}, "values": {"r²SCAN_gap_without_the_coupling_eV": 0.09, "r²SCAN_gap_with_the_coupling_eV": 0.12, "valence_top_at": "Γ", "conduction_bottom_at": "near k = (0.63, 0, −0.42)", "valence_spin_splitting_meV": 0, "valence_spin_splitting_coefficient_α_eV_Å": 0, "conduction_spin_splitting_meV": 0, "conduction_spin_splitting_coefficient_α_eV_Å": 0}, "ground_state": {"method": "r²SCAN", "program": "dft", "energy_above_hull_meV_per_atom": 0, "magnetic_order": "none"}, "notes_on_the_results": {"notes": ["Without the coupling, neither edge is a threefold level that lies clear of the other bands, so no split-off energy is given.", "The remaining notes are on the crystal's structure and ground state.", "In r²SCAN, a gap as narrow as this crystal's is often half the real one, or less."]}, "run_times": {"this_property": ["r²SCAN+SOC single point with band energies (12 atoms, 72 k-points, with a search for the band edges over many further k-points): 25 s on 16 vCPUs (AMD EPYC)."]}}